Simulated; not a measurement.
{"formula": "Zr6CN5", "space_group": "C2/m", "property": "optical response and colour of a metal", "method": {"name": "r²SCAN", "program": "dft", "known_error": "In our tests on 21 metals, its reflectance near 633 nm missed the measured one by 4 percentage points in the median, but by 19 to 28 in copper, TiN and AuAl₂, and in an earlier test by 38 in VN."}, "notes": ["The spectrum is that of independent particles, without local fields or spin–orbit coupling. The free electrons' damping isn't calculated, but taken as 0.1 eV. The transitions between bands are smeared by 0.1 eV, and their lifetimes, which would smooth peaks and dips, are left out.", "A reflectance is a flat surface's at normal incidence, and the colour is that of its mirror reflection in daylight. They and ε are means over polarisations. The film is free-standing and has that mean ε, and the sunlight is AM1.5G. The sphere is far smaller than the wavelength, and a value for a range is a mean over photon energy. The dip is the lowest clear local minimum from 390 to 750 nm, and its place is only rough.", "The lowest plasmon is taken as the first energy at which ε₁ rises through zero with an ε₂ under 2, or under 5 if that zero is sharp. The strongest peak of energy loss can lie far higher."], "values": {"unscreened_plasma_energy_of_free_electrons_eV": 6.24, "least_unscreened_plasma_energy_over_polarisations_eV": 5.72, "polarisation_of_plasmon_and_onset": "in the direction in which the crystal conducts best", "lowest_plasmon_eV": 2.84, "interband_onset_eV": null, "width_of_clear_window_above_plasmon_eV": 0.0, "reflectance_percent": {"450 nm": 34, "550 nm": 87, "633 nm": 92, "650 nm": 92}, "permittivity_at_633_nm": {"ε1": -11, "ε2": 1.8}, "dip_in_reflectance": {"wavelength_nm": 410, "reflectance_percent": 8}, "interband_ε2": {"0.5 eV": 171, "0.75 eV": 34, "1 eV": 11, "1.25 eV": 5.3, "1.5 eV": 2.9, "2 eV": 1.2, "3 eV": 1.3, "5 eV": 6.8}, "plasmonic_quality_−ε1/ε2_at_633_nm": 6.2, "colour_CIELAB": {"L*": 94, "a*": -12, "b*": 42, "C*": 44}, "sunlight_absorbed_by_an_opaque_piece_percent": 19, "daylight_through_a_10_nm_film_percent": 74, "width_of_hyperbolic_range_eV": 0.0, "absorption_of_a_small_sphere_in_water_um2_per_um3": {"400 to 700 nm": 54, "700 to 1350 nm": 1.1}, "mean_interband_ε2_from_800_to_2500_nm": 29}, "structure": {"cell": {"a": 5.643, "b": 9.777, "c": 5.645, "beta": 109.46}, "sites": [["Zr", "4i", 0.2472, 0, 0.7555], ["Zr", "8j", 0.247, 0.1644, 0.2491], ["C", "2a", 0, 0, 0], ["N", "2d", 0, 0.5, 0.5], ["N", "4g", 0, 0.3329, 0], ["N", "4h", 0, 0.1657, 0.5]], "relaxed_in": "r²SCAN", "starting_structure": "a calculated one from the Alexandria database"}, "ground_state": {"method": "r²SCAN", "program": "dft", "energy_above_hull_meV_per_atom": 1, "magnetic_order": "none"}, "notes_on_the_results": {"notes": ["The free electrons' plasma energy is 6.24 eV (6.7 at 46° from a, 6.3 along b and 5.7 at 26° from c). The plasmon is given for light polarised in the direction in which the crystal conducts best. With the transitions between bands, the lowest plasmon lies at 2.84 eV, where that polarisation's ε₁ rises through zero and ε₂, with the free electrons' part, is 1.4.", "For light polarised in the direction in which the crystal conducts best, the ε₂ of the transitions between bands is already over 1 at 0.3 eV, the lowest energy that is looked at, so no onset is given. But it falls under 1 higher up. Counting only energies below 5 eV, it stays there longest from 2.08 eV, and that stretch ends at 2.71 eV. It is over 1 at the plasmon, so no clear window, in which it would stay under 1, opens there.", "Between 0.5 and 5 eV, a small sphere of it in water absorbs with its most prominent peak at 2.47 eV, where its cross-section for each volume is 250 μm² per μm³ and ε is −3.3 + 1.0i for the polarisation that absorbs most. The sphere's plasmon needs ε₁ near −3.5 and a small ε₂."]}, "run_times": {"this_property": ["r²SCAN single point with independent-particle optics (12 atoms, 8×8×8 k-mesh, 78 empty bands): 22 min on 16 vCPUs (AMD EPYC)."]}}